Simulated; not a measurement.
{"formula": "PdAu3I8", "space_group": "C2/m", "property": "electric field gradients and quadrupole couplings", "method": {"name": "r²SCAN+rVV10", "program": "dft", "known_error": "These runs use's own PAW data, which differ from the ground state's."}, "notes": ["The gradients are for atoms at rest. Vzz is the tensor's principal value of largest size. A coupling is the size of eQVzz/h, for the isotope's tabulated quadrupole moment Q (Stone, IAEA, INDC(NDS)-0833, 2021). A site's number counts its element's sites in the structure's order.", "Spin–orbit coupling is left out, which can move the gradients at and beside Au and I. In our tests it moved some heavy elements' by next to nothing, and Bi's in Bi₂Se₃ by over half."], "caution": "The crystal's structure or ground state is in some doubt; see the notes after the results.", "values": {"sites": {"Pd": {"Vzz_1e21_V_per_m2": null}, "Au1": {"Vzz_1e21_V_per_m2": 12.6, "asymmetry": 0.4, "Vzz_axis": "at 90° to its shortest bond (to I)", "isotope": "197Au", "quadrupole_coupling_size_MHz": 167, "highest_NQR_line_MHz": 85.8}, "Au2": {"Vzz_1e21_V_per_m2": 13.1, "asymmetry": 0.19, "Vzz_axis": "at 89° to its shortest bond (to I)", "isotope": "197Au", "quadrupole_coupling_size_MHz": 174, "highest_NQR_line_MHz": 87.5}, "I1": {"Vzz_1e21_V_per_m2": -58.5, "asymmetry": 0.27, "isotope": "127I", "quadrupole_coupling_size_MHz": 973, "highest_NQR_line_MHz": 288}, "I2": {"Vzz_1e21_V_per_m2": -59.1, "asymmetry": 0.28, "isotope": "127I", "quadrupole_coupling_size_MHz": 983, "highest_NQR_line_MHz": 290}, "I3": {"Vzz_1e21_V_per_m2": -55.5, "asymmetry": 0.28, "isotope": "127I", "quadrupole_coupling_size_MHz": 923, "highest_NQR_line_MHz": 273}}}, "structure": {"cell": {"a": 15.789, "b": 7.869, "c": 7.51, "beta": 117.62}, "sites": [["Pd", "2a", 0, 0, 0], ["Au", "2b", 0, 0.5, 0], ["Au", "4f", 0.25, 0.25, 0.5], ["I", "4i", 0.2435, 0, 0.7461], ["I", "4i", 0.2646, 0, 0.2632], ["I", "8j", -0.0093, 0.2375, 0.2337]], "relaxed_in": "r²SCAN+rVV10", "starting_structure": "a calculated one from the Alexandria database"}, "ground_state": {"method": "r²SCAN+rVV10", "program": "dft", "energy_above_hull_meV_per_atom": 30, "magnetic_order": "none"}, "notes_on_the_results": {"notes": ["In 10²¹ V/m², Vzz comes out as −18.4 (asymmetry 0.01) at Pd. That isn't given as a value, since it's what is left of large parts that cancel, on which our codes have disagreed.", "By Löwdin's projections in the DFT code, Au1's d orbitals hold 9.69 electrons, and dxy + dx²−y² − (dxz + dyz)/2 − dz² is −0.23, with z along the axis of Vzz; Au2's d orbitals hold 9.67 electrons, and dxy + dx²−y² − (dxz + dyz)/2 − dz² is −0.24, with z along the axis of Vzz. These counts move charge from anions to cations, so they compare only between sites with like neighbours, and to about 0.03 electron. A positive imbalance makes Vzz more positive, but uneven p orbitals, which aren't counted, often outweigh it.", "The gradient at Au1 and Au2 is less sure than the known error says. Those of linear gold(I) were 11 to 38% too small, and those of square-planar gold(III) up to 1.9 mm/s off, most of all where the measured one is near zero.", "At I1, I2 and I3, a coarser mesh of k-points may change the gradient by up to a quarter, or by 0.04 × 10²¹ V/m² where it is small.", "The remaining notes are on the crystal's structure and ground state.", "In our runs, under 1% of the halogen-rich crystals that began from a measured structure were metals without moments. So the real crystal may distort, split its valences or take moments, and have a gap, though HSE06 seldom opened one in such a metal's own structure."]}, "run_times": {"this_property": ["r²SCAN+rVV10 single point with electric field gradients (12 atoms, 480 k-points): 32 s on 16 vCPUs (Intel Xeon).", "r²SCAN+rVV10 single point with electric field gradients on a coarser k-mesh as a check (12 atoms, 245 k-points): 98 s on 4 vCPUs (Intel Xeon).", "r²SCAN+rVV10 single point (12 atoms, 245 k-points): 48 s on 16 vCPUs (Intel Xeon).", "Together these used 28 vCPU-minutes."]}}